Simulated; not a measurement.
{"formula": "CaLa5Al3", "space_group": "P6_3/mcm", "property": "electric field gradients and quadrupole couplings", "method": {"name": "r²SCAN", "program": "dft", "known_error": "In our tests on 74 crystals, 83 quadrupole couplings of various elements lay typically 10% from the measured ones, and within 25% four times in five, though small ones can be far off."}, "notes": ["The gradients are for atoms at rest. Vzz is the tensor's principal value of largest size. A coupling is the size of eQVzz/h, for the isotope's tabulated quadrupole moment Q (Stone, IAEA, INDC(NDS)-0833, 2021). A site's number counts its element's sites in the structure's order."], "caution": "Some of these results are doubtful; see the notes after them.", "structure": {"cell": {"a": 9.495, "c": 7.014}, "sites": [["Ca", "2b", 0, 0, 0], ["La", "4d", "1/3", "2/3", 0], ["La", "6g", 0.336, 0, 0.25], ["Al", "6g", 0.6717, 0, 0.25]], "relaxed_in": "r²SCAN", "starting_structure": "a calculated one from the Alexandria database"}, "values": {"sites": {"Ca": {"Vzz_1e21_V_per_m2": null}, "La1": {"Vzz_1e21_V_per_m2": 5.38, "asymmetry": 0.0, "isotope": "139La", "quadrupole_coupling_size_MHz": 26.8, "highest_NQR_line_MHz": 5.74}, "La2": {"Vzz_1e21_V_per_m2": -9.49, "asymmetry": 0.8, "isotope": "139La", "quadrupole_coupling_size_MHz": 47.3, "highest_NQR_line_MHz": 9.44}, "Al": {"Vzz_1e21_V_per_m2": 0.22, "asymmetry": 0.96, "Vzz_axis": "along c (towards a neighbouring La)", "isotope": "27Al", "quadrupole_coupling_size_MHz": 0.778, "highest_NQR_line_MHz": 0.207}}}, "ground_state": {"method": "r²SCAN", "program": "dft", "energy_above_hull_meV_per_atom": 35, "magnetic_order": "none"}, "notes_on_the_results": {"notes": ["In 10²¹ V/m², Vzz comes out as +0.13 (asymmetry 0.00) at Ca. That isn't given as a value, since it changes much with the k-points.", "At Al, a coarser mesh of k-points changes the gradient by 5%.", "By Löwdin's projections, Al's p orbital along the axis of Vzz holds 0.82 electrons, and the two across it 0.79 each on average. These counts move charge from anions to cations, so they compare only between sites with like neighbours, and to about 0.03 electron. In our tests an imbalance of under 0.2 electron followed the gradient poorly.", "At La1 and La2, a coarser mesh of k-points may change the gradient by up to a quarter, or by 0.04 × 10²¹ V/m² where it is small.", "Where the asymmetry is near 1, Vzz's sign and axis say little."]}, "run_times": {"this_property": ["r²SCAN single point with electric field gradients (18 atoms, 441 k-points): 11 s on 16 vCPUs (AMD EPYC).", "r²SCAN single point with electric field gradients (18 atoms, 189 k-points): 19 s on 4 vCPUs (AMD EPYC).", "r²SCAN single point (18 atoms, 189 k-points): 29 s on 4 vCPUs (AMD EPYC).", "Together these used 6.1 vCPU-minutes."]}}